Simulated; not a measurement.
{"formula": "K2TlRhBr6", "space_group": "R-3", "property": "orbital make-up of the electronic states", "method": {"name": "r²SCAN+rVV10, with Löwdin's projections of the states", "program": "our DFT code", "known_error": "In our tests on 61 crystals, our DFT code and VASP agreed within 0.05 eV on a centre and 1 point on a share nine times in ten, but another choice of orbitals often changes a share by 10 to 60% of itself, and typically moves a centre by 0.1 eV, or by 0.3 for an early metal's d and 0.7 for a metal's p."}, "notes": ["Our DFT code projects the states on free atoms' orbitals, made orthogonal by Löwdin's method, and our own script averages over energy, so counts and shares are approximate.", "A shell's centre is the mean energy of the middle 80% of its filled states, over all its element's atoms, and its marks are the means around their 10% and 90% points. Its count includes its share of the bonds, so a formally empty shell has one too.", "Energies are from the valence-band top, and states are counted down to −12 eV, or −17 for K 3p, Tl 6s, Tl 6p and Br 4p. A shell may have gaps between its marks, so its centre is a mean and needn't be a level. Weight in a distant band can pull a mark far out, and the centre too.", "The shares of the highest filled and the lowest empty state are means over any states that are degenerate with them. Those within 0.3 eV can differ, since a flatter band nearby can outweigh that state.", "The rest of the states lies in shells that aren't named, such as most elements' outer s, or in no orbital, as between the atoms. Most metals' empty p shells aren't projected on, so their neighbours' counts and shares take in part of that weight.", "These states are calculated without spin–orbit coupling, which would split Br 4p and Tl 6p.", "The remaining notes are on the crystal's structure and ground state.", "In our tests on compounds of Rh, Ir, Pd, Pt or Au with oxygen or a halogen, the gap in r²SCAN+rVV10 was typically 30 to 50% narrower than HSE06's, which may itself be too wide.", "With spin–orbit coupling a gap in r²SCAN+rVV10 is usually too narrow, so it needn't be nearer the real one than the gap without."], "structure": {"cell": {"a": 7.951, "c": 17.479}, "sites": [["K", "6c", 0, 0, 0.2597], ["Tl", "3a", 0, 0, 0], ["Rh", "3b", 0, 0, 0.5], ["Br", "18f", 0.0521, 0.2805, 0.5814]], "relaxed_in": "r²SCAN+rVV10", "starting_structure": "a calculated one from the Alexandria database"}, "values": {"filled_shells": {"K 3p": {"electrons_per_atom": 6.0, "centre_eV": -12.75, "lower_mark_eV": -12.8, "upper_mark_eV": -12.7}, "Tl 6s": {"electrons_per_atom": 1.9, "centre_eV": -3.84, "lower_mark_eV": -5.5, "upper_mark_eV": -0.3}, "Tl 6p": {"electrons_per_atom": 0.9, "centre_eV": null, "lower_mark_eV": null, "upper_mark_eV": -1.1}, "Rh 4d": {"electrons_per_atom": 7.8, "centre_eV": -1.86, "lower_mark_eV": -3.8, "upper_mark_eV": -0.2}, "Br 4p": {"electrons_per_atom": 5.4, "centre_eV": -2.05, "lower_mark_eV": -3.9, "upper_mark_eV": -0.6}}, "shares_within_0.3_eV_of_the_valence_band_top_percent": {"Rh 4d": 47, "Br 4p": 46, "Tl 6s": 6, "the rest": 1}, "shares_within_0.3_eV_of_the_conduction_band_bottom_percent": {"Rh 4d": 47, "Br 4p": 35, "Tl 6p": 11, "the rest": 7}, "shares_of_the_highest_filled_state_percent": {"Rh 4d": 51, "Br 4p": 43, "Tl 6s": 5, "the rest": 1}, "shares_of_the_lowest_empty_state_percent": {"Rh 4d": 48, "Br 4p": 30, "Tl 6p": 13, "the rest": 9}}, "ground_state": {"method": "r²SCAN+rVV10", "program": "our DFT code", "energy_above_hull_meV_per_atom": 43, "magnetic_order": "none"}, "notes_on_the_results": {"notes": ["Part of Tl 6p lies far down, among the s bands, which pull its lower mark down to −14.4 eV, and can pull its centre too, which comes out at −5.11 eV, so neither is given as a value.", "The highest energy at which K 3p holds most of the states is −12.66 eV, and the next band begins 2.30 eV above that."]}, "run_times": {"this_property": ["Our DFT code, r²SCAN+rVV10 single point with density of states (10 atoms, 4×4×4 k-mesh, 9×9×9 k-mesh for the density of states): 18 s on 16 vCPUs (Intel Xeon)."]}}